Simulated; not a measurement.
{"formula": "BaSm2ZnO5", "space_group": "Pnma", "property": "relaxed structure and ground state", "method": {"name": "HSEsol", "program": "our DFT code", "in_general": "The crystal is relaxed with density functional theory in our DFT code, a plane-wave PAW code, using HSEsol, a hybrid of PBEsol with a quarter of exact exchange at short range, with spin. DFT starts from a learned potential's guess (PET-MAD or PET-OMat) where that lies near the starting structure, and from the starting structure too where the guess goes far. A few collinear magnetic orders are tried wherever a moment survives, and the relaxation keeps the starting symmetry unless such an order lowers it. All this is at 0 K, for perfectly ordered crystals, without zero-point energy, spin–orbit coupling, a Hubbard U or long-range dispersion forces. Here r²SCAN relaxes each crystal first and searches its magnetic orders. HSEsol then relaxes it again on a coarser k-mesh, and its energy is corrected to the usual mesh by the change that r²SCAN shows between the two. In HSE06, where we tested it, that leaves an error of about 2 meV per atom in an insulator, and up to 20 in a metal. Where both functionals give a crystal no moments and a gap of over 0.15 eV, and r²SCAN shows that the coarser mesh displaces its structure, that is corrected in the same way.", "caveats": ["Holding 4f in the core can leave false steps in formation energy against La and Lu, which keep it in the valence. We haven't measured them in HSEsol. A frozen 4f shell overstates the lanthanides' contraction. In our r²SCAN tests against measured cells, insulators' volumes were typically 2% too large with Pr or Nd and 1 to 2% too small with Dy to Tm, against 0.5% too large with Y, La or Lu.", "HSEsol keeps HSE06's screening length, which HSE06's authors chose partly by its agreement with 13 solids' measured band gaps, and this crystal may have been among them.", "Our PAW files hold the 4f electrons of Sm in the core, as those of a trivalent ion, so its 4f moments and levels are left out unless a method treats that shell by name."]}, "notes": ["Sm is calculated as trivalent, with its 4f electrons held in the core, so their moment and levels are left out. Its PAW file is pslibrary's, regenerated by Quantum ESPRESSO 7.5's atomic code with an added f projector that was set by agreement with VASP.", "Holding 4f in the core can leave false steps in formation energy against La and Lu, which keep it in the valence. We haven't measured them in HSEsol. A frozen 4f shell overstates the lanthanides' contraction. In our r²SCAN tests against measured cells, insulators' volumes were typically 2% too large with Pr or Nd and 1 to 2% too small with Dy to Tm, against 0.5% too large with Y, La or Lu."], "structure": {"cell": {"a": 12.433, "b": 5.746, "c": 7.139}, "sites": [["Ba", "4c", 0.0985, 0.25, 0.0768], ["Sm", "4c", 0.2075, 0.25, 0.619], ["Sm", "4c", 0.4253, 0.25, 0.8987], ["Zn", "4c", 0.3497, 0.25, 0.3092], ["O", "4c", 0.4015, 0.25, 0.5681], ["O", "8d", 0.0654, 0.5065, 0.6689], ["O", "8d", 0.2246, 0.005, 0.353]], "relaxed_in": "HSEsol", "starting_structure": "a measured one from the Crystallography Open Database", "before_relaxation": {"space_group": "Pnma", "cell": {"a": 12.588, "b": 5.812, "c": 7.204}, "sites": [["Ba", "4c", 0.0988, 0.25, 0.0754], ["Sm", "4c", 0.208, 0.25, 0.6186], ["Sm", "4c", 0.425, 0.25, 0.8965], ["Zn", "4c", 0.3501, 0.25, 0.311], ["O", "4c", 0.4004, 0.25, 0.5663], ["O", "8d", 0.0708, 0.5226, 0.6692], ["O", "8d", 0.2174, 0.002, 0.3566]]}}, "values": {"volume_Å3_per_atom": 14.17, "density_g_per_cm3": 7.6, "formation_energy_eV_per_atom": -3.01, "band_gap_eV": 4.52, "least_direct_gap_eV": 4.52, "magnetic_order_without_4f_moments": "none"}, "measured": ["Measured at an unlisted temperature: a = 12.588 Å, b = 5.812 Å and c = 7.204 Å (Kaduk et al., Journal of Research of the National Institute of Standards and Technology, 1999; COD 1521347). The relaxed volume is 3.2% smaller. In the measured cell, the relaxed fractional coordinates put every atom within 0.12 Å of its measured place."], "notes_on_the_results": {"notes": ["Relaxed BaSm₂ZnO₅: space group Pnma, 36 atoms in the primitive cell, 14.17 Å³ per atom, 7.60 g/cm³", "Neighbours: Ba has 11 O at 2.66 to 3.29 Å and 1 Zn at 3.20 Å. Sm1 and Sm2 have 7 O at 2.33 to 2.44 Å and 1 Zn at 2.83 to 3.08 Å. Zn has 5 O (1 at 1.96, 2 at 2.02 and 2 at 2.12 Å) and 2 Sm at 2.83 and 3.08 Å [ZnO₅ square pyramid]. O1 has 1 Zn at 1.96 Å, 2 Sm at 2.38 and 2.44 Å and 3 Ba (1 at 2.66 and 2 at 2.87 Å). O2 and O3 have 1 Zn at 2.02 to 2.12 Å, 3 Sm at 2.33 to 2.39 Å and 2 Ba at 2.89 to 3.29 Å. The shortest Sm–Sm distance is 3.36 Å, Ba–Sm 3.54 Å and Ba–Ba 3.93 Å.", "Formation energy: −3.010 eV per atom, from bcc Ba (space group Im-3m), rhombohedral Sm (space group R-3m), hcp Zn (space group P6_3/mmc) and O₂ molecules.", "Magnetism: no moments. Sm's 4f moment is left out, since its 4f electrons are held in the core.", "r²SCAN had relaxed the crystal to 14.59 Å³ per atom.", "Band gap (HSEsol): 4.52 eV, direct, at Γ. On this structure r²SCAN's gap is 3.57 eV, and direct."]}, "run_times": {"this_calculation": ["The learned potential PET-OMat, first guess at the structure, which DFT may not use (36 atoms): 8 s on 4 vCPUs (Intel Xeon).", "Our DFT code, r²SCAN single point, 2 runs (36 atoms): 10 s (8 k-points) and 28 s (16 k-points, spin-polarised) on 4 vCPUs (AMD EPYC).", "Our DFT code, r²SCAN single point, 2 runs (36 atoms): 12 s (105 k-points) and 13 s (80 k-points) on 16 vCPUs (AMD EPYC).", "Our DFT code, r²SCAN relaxation (36 atoms, 16 k-points, 5 steps): 11 s on 16 vCPUs (AMD EPYC).", "Our DFT code, HSEsol relaxation (36 atoms, 8 k-points, 7 steps): 9.2 min on 16 vCPUs (AMD EPYC).", "Our DFT code, r²SCAN single point with band energies, 3 runs (36 atoms, 16 k-points): from 11 s (bands at 16 k-points) to 32 s (bands at 12 k-points) on 16 vCPUs, summing to 65 s.", "Our DFT code, r²SCAN single point with band energies (36 atoms, 16 k-points, bands at 6 k-points): 17 s on 4 vCPUs (AMD EPYC).", "Our DFT code, HSEsol single point with band energies (36 atoms, 18 k-points, bands at 3 k-points): 3.5 min on 16 vCPUs (AMD EPYC).", "Together these used 3.9 vCPU-hours."]}}